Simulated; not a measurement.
{"formula": "VPd2", "space_group": "Immm", "property": "orbital make-up of the electronic states", "method": {"name": "r²SCAN, with Löwdin's projections of the states", "program": "our DFT code", "known_error": "In our tests on 61 crystals, our DFT code and VASP agreed within 0.05 eV on a centre and 1 point on a share nine times in ten, but another choice of orbitals often changes a share by 10 to 60% of itself, and typically moves a centre by 0.1 eV, or by 0.3 for an early metal's d and 0.7 for a metal's p."}, "notes": ["Our DFT code projects the states on free atoms' orbitals, made orthogonal by Löwdin's method, and our own script averages over energy, so counts and shares are approximate.", "A shell's centre is the mean energy of the middle 80% of its filled states, over all its element's atoms, and its marks are the means around their 10% and 90% points. Its count includes its share of the bonds, so a formally empty shell has one too.", "Energies are from the Fermi level, and states are counted down to −12 eV, or −17 for V 3d. A shell may have gaps between its marks, so its centre is a mean and needn't be a level. Weight in a distant band can pull a mark far out, and the centre too.", "Densities of states are of both spins, and are converged to about 5%, except beside narrow peaks and in dips. Those at the Fermi level are averaged over about 0.1 eV, so beside a steep edge they take in its tail.", "The rest of the states lies in shells that aren't named, such as most elements' outer s, or in no orbital, as between the atoms. Most metals' empty p shells aren't projected on, so their neighbours' counts and shares take in part of that weight.", "The remaining notes are on the crystal's structure and ground state.", "r²SCAN can give a metal moments that are too large, or that the real one lacks, and can choose the wrong order.", "r²SCAN's large moments on V made several metals' volumes over 5% too large in our tests."], "caution": "The crystal's structure or ground state is in some doubt; see the notes after the results.", "structure": {"cell": {"a": 2.746, "b": 3.805, "c": 8.282}, "sites": [["V", "2a", 0, 0, 0], ["Pd", "4i", 0, 0, 0.3367]], "relaxed_in": "r²SCAN", "starting_structure": "a measured one from the Crystallography Open Database"}, "values": {"filled_shells": {"V 3d": {"electrons_per_atom": 3.7, "centre_eV": -1.79, "lower_mark_eV": -4.7, "upper_mark_eV": -0.3}, "Pd 4d": {"electrons_per_atom": 9.3, "centre_eV": -3.37, "lower_mark_eV": -5.1, "upper_mark_eV": -1.4}}, "states_at_the_fermi_level_per_eV_per_atom": 0.63, "mean_states_per_eV_per_atom_in_ranges_from_the_fermi_level": {"−1.5 to 0 eV": 1.08, "−0.3 to 0 eV": 0.6, "0 to 0.3 eV": 0.78, "0 to 1.5 eV": 0.85}, "shares_at_the_fermi_level_percent": {"V 3d": 58, "Pd 4d": 28, "the rest": 14}, "states_at_the_fermi_level_per_eV_per_atom_of_its_element": {"V 3d": 1.09, "Pd 4d": 0.27}}, "ground_state": {"method": "r²SCAN", "program": "our DFT code", "energy_above_hull_meV_per_atom": 0, "magnetic_order": "antiferromagnetic"}, "notes_on_the_results": {"notes": ["Within 1.5 eV of the Fermi level the density of states, per eV and atom and averaged over about 0.1 eV, is highest (1.77) at −1.45 eV. Within 1.5 eV of the Fermi level it is lowest (0.54) at −0.10 eV.", "The remaining notes are on the crystal's structure and ground state.", "Learned potentials relaxed some other structures of this formula and put them higher, and DFT didn't calculate them, so one may still be lower.", "In its magnetic order, a distortion strains the crystal by up to 0.3%, which is averaged out in the structure that is given."]}, "run_times": {"this_property": ["Our DFT code, r²SCAN single point with density of states (6 atoms, 648 k-points, 4,335-point k-mesh for the density of states, spin-polarised): 27 s on 16 vCPUs (AMD EPYC)."]}}